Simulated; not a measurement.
{"film": "CoSi2", "face": "CoSi₂(110)", "precursor": "CoCp(CO)2", "co_reactants": ["SiH2Cl2"], "abbreviations": {"CpH": "cyclopentadiene, C5H6", "Cp": "cyclopentadienyl, C5H5"}, "about": "A calculated cycle of thermal atomic layer deposition (ALD), in growth on one face of the film itself, so it says nothing of nucleation on another material. Its values are calculated, and use a measurement only where they say so. The precursor and the process may never have been tried, and volatility wasn't calculated. * marks an adsorbed species, (g) a gas and (s) a solid. Formulas show which atoms are joined, and no multiple bonds.", "caveat": "In rev-vdW-DF2's tests of this slab with Cl, CO and an adatom, a finer k-mesh than the energies' moved an energy of adsorption by up to 0.03 eV (1.8%), a wider cell (where the site was the same) by 0.02 eV (1.3%), and more held layers by 0.03 eV (1.8%), where the percentages are of those energies' mean size.", "series": ["Thermal ALD on CoSi₂(110) with SiH2Cl2, in which the metal's precursor changes", "Thermal ALD on CoSi₂(110) from CoCp(CO)2, in which the co-reactant changes", "Thermal ALD from CoCp(CO)2 and SiH2Cl2, in which the film or its face changes"], "conditions": "CoCp(CO)2 at 10 Pa for 2 s, then SiH2Cl2 at 100 Pa for 10 s, each followed by 5 s in vacuum.", "method": {"slab": "The slab was cut from the crystal at rev-vdW-DF2's lattice (a = 5.349 Å), and is 7.6 Å thick, with its lowest 60% of atoms held and Co and Si outermost. In rev-vdW-DF2 its surface energy is 16% above that of the lowest face that was tried, (111), at chemical potentials midway between those of the film's equilibria with its two neighbouring solids.", "dft": "Plane-wave PAW DFT in our DFT code. Each adsorbed fragment and each step was calculated alone on a slab about 11 to 14 Å wide. Learned potentials proposed poses and paths, and rev-vdW-DF2 gave the structures and the adsorbates' harmonic vibrations. r²SCAN+rVV10, optB88-vdW and RPBE are single points on those. optB88-vdW is close kin to rev-vdW-DF2, so their agreement shows little. RPBE has no dispersion, and can leave a molecule unbound on those structures, which acts as a false barrier to its landing, so its kinetics means little for bulky precursors.", "network": "The steps were listed by rule: the loss of each ligand, the scissions of small fragments, chosen transfers of H and of ligands, and the ways to volatile products. A step outside that list may be faster. A metal complex or silane that any of our cycles doses is taken only in the pose in which it lands, even where a step makes it on the face. Some have a form that is lower by 0.2 to about 2 eV, so such a step can be far too slow. A larger ligand breaks down only by the one or two routes that a rough search with the learned potential PET-MAD found easiest, and takes H in one order. That choice matters: for one Ru precursor, adding other cycles' carbon fragments cut the growth 7 to 600 times, and the precursor's own deposition thousands of times.", "rates": "Harmonic transition-state theory, on the adsorbates' own modes less a saddle's lowest, with those under 50 cm⁻¹ raised to that, and ideal gases with their full entropy. There's no tunnelling, and equivalent paths count once. Diffusion and a molecule's landing in its adsorbed state are assumed to have no barrier. An atom joins or leaves a solid, with no barrier, as a bare adatom. On a flat face a lone one usually lies well above the solid, so the last ligand may leave more easily at a real step or island. A metal atom can also do so with one of the face's O, as at a kink, and in a further run with one halogen. Either can give etching, which may or may not be real. Where DFT's layers of a compound film's own elements, or of Al or Zn, gather into islands, atoms also pass straight between those and the solids, which can speed etching as well as growth, though a step's values are a lone adatom's. Other atoms first have to leave theirs.", "simulation": "Our own mean-field rate equations, with 15 sites a nm² and nothing fitted to measurements, ran from the clean face for up to 100 cycles. Residues can go on building up for thousands, so even a growth that isn't marked as still changing may later fall, or stop. By-products never return, one with a metal, Si or B but no C or H leaves no faster than its vapour pressure in that functional allows (where it isn't also a reactant, and the calculated solids and 100 Pa of O2 can make it up; RPBE's is often many powers of ten above the others', and can give false etching), and the face keeps its structure. In a cycle, residues stay on top and block the face, and a solid that their chemical potentials favour is only noted. The precursor was also run by itself, on the steps that all its cycles on this face share, and once more with its metal's carbides, nitrides, oxides and phosphides free to grow and one atomic layer of the film within reach. Any carbon of its own can also become graphite, with no barrier, in a third such run, and in no other. In those three its own O, and its N except on a nitride, are crowded as its other fragments are. No other solid has a surface of its own, so the model can miss the growth of an oxide that ends a real window. The cycles ended sooner only where they repeated exactly, or were very slow to integrate. Any others are marked as still changing if their deposit varied by over 5% plus 0.005 atoms a nm² in the last 30, unless they swing. A swing's mean can depend on the time steps. The metal and each calculated compound of the film's two elements can grow, with no barrier to nucleation or to mixing, though a bare metal atom reaches a compound only through its pure solid, and one atomic layer of the earlier film can react in each cycle, or in the whole of a reactant's run by itself. Many windows rest on that depth. Si or B that nothing takes up stays adsorbed, so its dose limits itself by assumption. Bare foreign adatoms that are under 1e-20 a site name no solid, unless the face also holds islands of them, or bare carbon chains.", "crowding": "A fragment's binding weakens as in DFT's layers of it, or of one with the same two or more atoms other than H, and steeply beyond the densest, which a small cell can make too sharp for a large ligand. Any other, and NH3, is raised by the layer's spreading pressure times its van der Waals footprint, and if it's volatile by at most its binding. Any attraction in DFT's layers is left out, unless single atoms gather into islands. A gas with a calculated vapour pressure counts as volatile above 1e-4 Pa, a sharp switch that can itself start or stop the growth. Only this cycle's own layers lend their curves, so another cycle on this face may crowd the same fragment differently. A molecule that may lie on top of the layer takes almost no room, so one that evaporates slowly can pile up past a layer. A metal complex's saddle is raised as its reactants are, and any other by the mean of its two sides. There are no hydrogen bonds between unlike species, so NH3 and H2O are hindered too much. In 5678 of our rev-vdW-DF2 calculations of a fragment or a saddle in a layer of another, made after this rule was chosen, the mean rise was 0.52 eV, and 0.80 eV by this rule, whose mean error was 0.50 eV (77% of the rises' mean size). 40% of those layers were of O, CO, Cl or F, and 75% on pure metals. A full layer can jam, since a step's products need their whole size in it, which can give a false lack of growth. Growth can be very sensitive to those sizes: making one residue 7% smaller cut one cycle's a hundredfold, and giving fragments that differ only in H their own sizes, in place of one, moved some onsets by over 200 K, in several functionals alike. The model also assumes that H crowds only H, that bare metal atoms crowd only each other, that a co-reactant's own O, N, halogen, Si, B, Al or Zn species crowd only each other (but for O beside a halide or oxide precursor), and that all the rest crowd each other. In DFT's layers those groups do crowd each other. The assumption stands in for a real layer's defects and for reactions on top of it, so the groups' amounts can add up to more than a real face holds. One further run has a single group. Where a layer was calculated in two cells, and its lone fragment binds more strongly in the wider one than in the narrower, that gain is left out, as is any smaller repulsion."}, "checks_against_measurements": ["This model missed our pass mark against published processes (70% of each outcome right, and temperatures within 50 K, better than guessing their median and 75% in order). So did an earlier version, whose cases guided its changes. It ran at its own doses, on flat faces, and is fitted to no case, but wasn't built blind to any. Growth counted, self-limited or not, at any temperature that the paper tried, unless one foreign solid stayed favoured. The figures are rev-vdW-DF2's. Its new cases are too few for a pass. Of 6 processes that grew the metal, it grew it in 3, but all of those are just old cases with one more dose. In 6 that grew an oxide or a nitride, it grew no metal, but nothing else either. For 7 precursors, its temperatures of decomposition were a mean 219 K from the published ones (42% of the absolute temperature; +162 K with its sign), or 120 K (23%; +40 K) if their carbon can become graphite, against 85 K for guessing their median. Many of the published ones are only upper bounds, and one is disputed. On the old cases, which are no test of the changes, it grew the metal in 19 of the 24 that did (RPBE in 4, and rev-vdW-DF2 in 2 if every adsorbate crowds every other), and wrongly in 3 of the 11 that didn't. It was off by 78 K (16%; +58 K) in 18 lowest reported temperatures of growth, against 47 K for guessing, and by 267 K (50%; +255 K) in 8 of decomposition, or 126 K (24%; +37 K) with graphite, against 86 K. Temperatures outside 50 to 650 °C count as those ends, and without graphite 9 of the 15 precursors didn't decompose below 650 °C. Most of the processes that grew the metal burn the ligands of Ru, Rh or Ir, and none confirms the model's growth from a chloride, or of a silicide or an aluminide.", "The model also missed our pass mark on published processes for Co, Cu, Ni, Pt, W and four nitrides, with no silicide or aluminide among them. They were listed beforehand, but the model was then changed after runs on closely related cycles, and a few weren't calculated. In rev-vdW-DF2 it grew the metal in 13 of 15 that did (7 if every adsorbate crowds every other, and 4 in RPBE), though two of those were only a Cu precursor's own decomposition. The count stayed at 13 until more of nitrogen's steps were added, which made it 14, but that came after these results had been seen, so the gain is no test. It grew the metal in just 2 of 12 more that had been set aside as poorer tests. It grew a conducting nitride in 2 of 10 that did, and only from 450 °C. Of 28 that gave an oxide, another nitride or nothing, it wrongly grew the conductor in 11 (4 with that crowding), and nothing in 14. With O₂ or O₃ as the only co-reactant, all 12 processes of Co, Cu, Ni and W really gave oxides, but it gave the metal in 7. It was off by a mean 122 K (23% of the absolute temperature; +89 K with its sign) in 11 lowest reported temperatures of growth, most of all on the nitrides, against 79 K for guessing their median. In 11 temperatures of decomposition, many only bounds and none on Cu or Ni, it was off by 264 K (51%; +264 K), or 135 K (26%; +84 K) with graphite, against 66 K. Those figures count as 650 °C the 2 that didn't grow below that, and the 7 that didn't decompose (1 with graphite).", "Against the tabulated enthalpies of 26 whole reactions of 12 precursors (halides, carbonyls and RuO₄), for each molecule of precursor, the mean absolute error was 1.57 eV (47% of the mean size) in rev-vdW-DF2, 1.59 (47%) in r²SCAN+rVV10, 1.94 (57%) in optB88-vdW and 1.76 (52%) in RPBE. Every one was too far uphill in every method, so the methods' spread doesn't show this error. VASP repeated three of them in all but RPBE, and was a further 0.05 to 0.36 eV uphill (2% to 13% of the error). In rev-vdW-DF2, 93 differences between them of over 0.3 eV (5.1 on average) were 15% off, and 95% had the right sign. So rev-vdW-DF2 missed our pass mark (0.5 eV and 15%). For 3 that burn two precursors' ligands, the mean absolute error was 5.53 eV (8.9% of the mean size) in rev-vdW-DF2, 4.46 (7.1%) in r²SCAN+rVV10, 5.67 (9.1%) in optB88-vdW and 4.88 (7.8%) in RPBE. So rev-vdW-DF2 missed our pass mark (the same).", "Against 15 barriers of small molecules on Ru, Rh, Ir and NiAl, derived from measurements (three are those of functionals that match molecular beams, one of them RPBE), the mean absolute error was 0.41 eV (46% of the mean size) in rev-vdW-DF2, 0.50 (55%) in r²SCAN+rVV10, 0.35 (39%) in optB88-vdW and 0.16 (18%) in RPBE. On average rev-vdW-DF2 put the 7 from the gas 0.56 eV (77%) too low, the 5 splittings on the surface 0.29 eV (31%) too low and the 3 recombinations 0.28 eV (22%) too high. In rev-vdW-DF2, 29 differences between them of over 0.2 eV (0.87 on average) were 58% off, and 86% had the right sign. So rev-vdW-DF2 missed our pass mark (0.2 eV and 25%, with differences under 50% off and 85% right in sign). RPBE met it. Trends between faces are barely tested. No measured case had a halogen, a precursor or a large ligand, or was on Mo or a silicide.", "Against 9 binding energies of H, O and small molecules on Ru, Rh and Ir, derived from measurements, the mean absolute error was 0.33 eV (29% of the mean size) in rev-vdW-DF2, 0.49 (43%) in r²SCAN+rVV10, 0.33 (29%) in optB88-vdW and 0.29 (25%) in RPBE. In rev-vdW-DF2, all of them were too strong. RPBE's error is mostly that of NH₃ and two alkanes, which it binds too weakly or not at all. In rev-vdW-DF2, 7 differences between them of over 0.2 eV (0.61 on average) were 25% off, and 100% had the right sign. So rev-vdW-DF2 missed our pass mark (0.2 eV and 25%, with differences under 50% off and 85% right in sign). Trends between faces are barely tested. No measured case had a halogen, a precursor or a large ligand, or was on Mo or a compound."], "this_network": {"fragments": 90, "steps": {"with a saddle": 127, "with no saddle on their lowest proposed path": 2, "with an estimated top": 1, "dropped, since a fragment of theirs falls apart by itself": 2}, "layers": 18}, "how_steps_are_given": "Each functional's list is the reaction energy and the barrier (electronic, in eV), and log10 of the rate constant per second at 200, 300 and 400 °C. All are for the bare face, and count from reactants that lie apart, so crowding changes them. A rate is the constant times each reactant's coverage, and a landing's is for one site at its dose's pressure. The bonds and the prefactor are rev-vdW-DF2's, and the prefactor goes with the electronic barrier at 300 °C. The lists of fastest steps rank only scissions, chosen transfers and desorption, and not additions or most other reverse steps, which may be faster.", "cycle": {"simulation": "rev-vdW-DF2's at 475 °C", "outcome": "self-limited growth, with solid C favoured", "its mean cycle's balance for each Co atom, to two figures, without traces but with side reactions, which an endless supply of gas can make huge": "CoCp(CO)2(g) + 42000 SiH2Cl2(g) → CoSi2(s) + 0.046 SiHCl3(g) + 0.36 CH2CHCCH(g) + 0.36 CH3CCH(g) + 42000 SiCl2(g) + 1.2 C2H2(g) + 2 CO(g) + 42000 H2(g) + 4 HCl(g)", "route": "One closed route along that cycle's net flows, for one unit of CoSi2. Others run beside it, so its net reaction needn't be the balance.", "net": {"reaction": "CoCp(CO)2(g) + 2 SiH2Cl2(g) → CoSi2(s) + 5/2 C2H2(g) + 2 CO(g) + 4 HCl(g)", "electronic energy, and free energy at 200, 300 and 400 °C with each gas at 1 bar, in eV": {"rev-vdW-DF2": [8.4, 4.28, 3.51, 2.73], "r²SCAN+rVV10": [8.9, 4.78, 4.01, 3.23], "optB88-vdW": [8.59, 4.48, 3.71, 2.93], "RPBE": [7.92, 3.8, 3.03, 2.25]}, "agreement": "The functionals agree on the sign at 300 °C, where they differ by up to 0.98 eV, or 27% of its mean size.", "by_other_methods": {"about": "Enthalpy at 298 K, partly from measurement. The gases and the solid's free atoms are in each method, in Gaussians, with rev-vdW-DF2's vibrations. The atoms condense by their elements' measured enthalpies of sublimation (CRC Handbook, 2000), and a compound forms from its elements in rev-vdW-DF2. It has no spin–orbit coupling, whose lowering of a heavy atom would put deposition further downhill. No rate or simulation uses it. Against the tabulated enthalpies of 12 reductions of gaseous halides and oxides by H₂, the mean absolute error was 0.46 eV (20% of the mean size) in ωB97M-V, 0.55 (23%) in ωB97M(2) and 0.35 (15%) in CCSD(T). So ωB97M-V missed our pass mark (0.5 eV and 15%). On the 26 reactions by which the slabs' methods were checked, the mean absolute error was 0.72 eV (21% of the mean size) in ωB97M-V, 0.85 (25%) in ωB97M(2) and 0.32 (9.4%) in CCSD(T). On the 3 that burn ligands, the mean absolute error was 1.68 eV (2.7% of the mean size) in ωB97M-V, 1.68 (2.7%) in ωB97M(2) and 0.32 (2.1%) in CCSD(T) (on the 1 that gave a value). No scored case had Rh or Ir. The double hybrid ωB97M(2) can break down on Ni and Co complexes: it gives 4.0 eV for Ni(CO)4 → Ni + 4 CO, over twice CCSD(T)'s 1.9. No scored case had Co.", "enthalpy_at_25_°C_eV": {"ωB97M-V": 6.13, "ωB97M(2)": 8.99}}}, "doses": [{"dose": "CoCp(CO)2", "sum": "CoCp(CO)2(g) + 3 Si* → CoSi2(s) + cyclo[CH(Si)CHCHCHCH]* + 2 CO(g)", "steps": [{"step": "CoCp(CO)2(g) → CoCp(CO)2*", "rev-vdW-DF2": [-1.81, 0.0, 3.8, 3.7, 3.7], "r²SCAN+rVV10": [-2.11, 0.0, 3.8, 3.7, 3.7], "optB88-vdW": [-1.82, 0.0, 3.8, 3.7, 3.7], "RPBE": [-0.28, 0.0, 1.3, 0.9, 0.6]}, {"step": "CoCp(CO)2* → CoCp(CO)* + CO*, with no saddle by assumption", "note": "Many starts of CoCp(CO)2* fell apart as they relaxed on the learned potential PET-MAD, so the simulation lets it split and rejoin with no saddle, beside any path that has one. DFT didn't test that.", "reaction_energy_eV": {"rev-vdW-DF2": -1.24, "r²SCAN+rVV10": -1.34, "optB88-vdW": -1.21, "RPBE": -1.46}}, {"step": "CoCp(CO)* → Co(Cp)* + CO*", "rev-vdW-DF2": [-0.5, 0.61, 6.3, 7.4, 8.2], "r²SCAN+rVV10": [-0.5, 0.77, 4.6, 6.0, 7.0], "optB88-vdW": [-0.33, 0.54, 7.0, 8.0, 8.7], "RPBE": [-0.25, 0.61, 6.3, 7.5, 8.2], "bonds_at_the_saddle": "Co–C 2.36 Å", "log10_prefactor": 12.8}, {"step": "Co(Cp)* → Co* + (Cp)*", "rev-vdW-DF2": [0.39, 10.0, 10.7, 11.2], "r²SCAN+rVV10": [-0.44, 9.5, 10.3, 10.9], "optB88-vdW": [-0.53, 0.29, 11.0, 11.5, 11.9], "RPBE": [-0.49, 0.19, 12.1, 12.4, 12.7], "bonds_at_the_saddle": "Co–C 2.67 Å", "log10_prefactor": 14.1}, {"step": "(Cp)* + Si* → cyclo[CH(Si)CHCHCHCH]*", "rev-vdW-DF2": [0.09, 0.74, 7.1, 8.5, 9.5], "r²SCAN+rVV10": [0.11, 0.95, 4.8, 6.7, 7.9], "optB88-vdW": [0.14, 0.76, 6.8, 8.3, 9.3], "RPBE": [-0.32, 0.59, 8.7, 9.9, 10.7], "bonds_at_the_saddle": "Si–C 2.54 Å", "log10_prefactor": 15.0}, {"step": "CO* → CO(g)", "times": "2", "rev-vdW-DF2": [1.72, 1.72, -1.8, 1.2, 3.3], "r²SCAN+rVV10": [1.85, 1.85, -3.2, 0.1, 2.4], "optB88-vdW": [1.71, 1.71, -1.7, 1.3, 3.4], "RPBE": [1.39, 1.39, 1.7, 4.1, 5.8], "log10_prefactor": 16.3}, {"step": "Co* → Co(s)", "reaction_energy_eV": {"rev-vdW-DF2": 1.18, "r²SCAN+rVV10": 1.08, "optB88-vdW": 1.07, "RPBE": 1.26}}, {"step": "1/2 Co(s) + Si* → 1/2 CoSi2(s)", "times": "2", "reaction_energy_eV": {"rev-vdW-DF2": -0.68, "r²SCAN+rVV10": -0.55, "optB88-vdW": -0.61, "RPBE": -0.56}}]}, {"dose": "SiH2Cl2", "sum": "cyclo[CH(Si)CHCHCHCH]* + 2 SiH2Cl2(g) → 5/2 C2H2(g) + 4 HCl(g) + 3 Si*", "steps": [{"step": "cyclo[CH(Si)CHCHCHCH]* → (Cp)* + Si*", "rev-vdW-DF2": [-0.09, 0.66, 6.1, 7.2, 8.0], "r²SCAN+rVV10": [-0.11, 0.84, 4.1, 5.6, 6.7], "optB88-vdW": [-0.14, 0.63, 6.4, 7.5, 8.3], "RPBE": [0.32, 0.91, 3.4, 5.0, 6.2], "bonds_at_the_saddle": "Si–C 2.54 Å", "log10_prefactor": 13.0}, {"step": "(Cp)* → CHCHCHCHCH*", "rev-vdW-DF2": [0.03, 0.83, 5.4, 6.9, 7.9], "r²SCAN+rVV10": [-0.09, 0.69, 6.9, 8.2, 9.0], "optB88-vdW": [0.0, 0.94, 4.3, 6.0, 7.1], "RPBE": [-0.03, 0.84, 5.3, 6.8, 7.9], "bonds_at_the_saddle": "C–C 2.19 Å", "log10_prefactor": 14.2}, {"step": "CHCHCHCHCH* → CHCHCCHCH* + H*", "rev-vdW-DF2": [-0.68, 0.56, 8.3, 9.1, 9.7], "r²SCAN+rVV10": [-0.94, 9.7, 10.3, 10.7], "optB88-vdW": [-0.63, 0.61, 7.8, 8.7, 9.3], "RPBE": [-0.5, 0.61, 7.8, 8.7, 9.4], "bonds_at_the_saddle": "C–H 1.44 Å", "log10_prefactor": 14.1}, {"step": "CHCHCCHCH* → CHCHCCH* + CH*", "rev-vdW-DF2": [0.84, 1.81, -5.6, -2.3, 0.0], "r²SCAN+rVV10": [0.77, 1.93, -6.9, -3.4, -1.0], "optB88-vdW": [0.83, 1.77, -5.2, -2.0, 0.2], "RPBE": [0.75, 1.87, -6.2, -2.9, -0.5], "bonds_at_the_saddle": "C–C 2.52 Å", "log10_prefactor": 13.6}, {"step": "SiH2Cl2(g) → SiH2Cl2*", "times": "2", "rev-vdW-DF2": [0.0, 4.9, 4.9, 4.8], "r²SCAN+rVV10": [-0.48, 0.0, 4.9, 4.9, 4.8], "optB88-vdW": [-0.5, 0.0, 4.9, 4.9, 4.8], "RPBE": [0.17, 0.17, -0.5, 0.0, 0.5]}, {"step": "CHCHCCH* → CHCHCC* + H*", "rev-vdW-DF2": [0.9, 1.75, -3.3, -0.3, 1.8], "r²SCAN+rVV10": [0.87, 1.83, -4.1, -1.0, 1.2], "optB88-vdW": [0.98, 1.81, -3.9, -0.8, 1.3], "RPBE": [1.0, 1.82, -4.0, -0.9, 1.3], "bonds_at_the_saddle": "C–H 1.66 Å", "log10_prefactor": 15.1}, {"step": "CHCHCC* → C2H2* + C2*", "rev-vdW-DF2": [0.22, 1.15, 1.5, 3.6, 5.1], "r²SCAN+rVV10": [-0.05, 1.07, 2.4, 4.3, 5.7], "optB88-vdW": [0.16, 1.11, 1.9, 3.9, 5.3], "RPBE": [0.19, 1.23, 0.6, 2.8, 4.4], "bonds_at_the_saddle": "C–C 2.14 Å", "log10_prefactor": 13.7}, {"step": "SiH2Cl2* → SiHCl2* + H*, with no saddle by assumption", "times": "2", "note": "Many starts of SiH2Cl2* fell apart as they relaxed on the learned potential PET-MAD, so the simulation lets it split and rejoin with no saddle, beside any path that has one. DFT didn't test that.", "reaction_energy_eV": {"rev-vdW-DF2": -0.88, "r²SCAN+rVV10": -1.17, "optB88-vdW": -0.73, "RPBE": -0.7}}, {"step": "SiHCl2* → SiHCl* + Cl*", "times": "2", "rev-vdW-DF2": [-0.01, 0.28, 9.8, 10.4, 10.7], "r²SCAN+rVV10": [-0.05, 0.35, 9.1, 9.8, 10.2], "optB88-vdW": [-0.01, 0.28, 9.8, 10.4, 10.7], "RPBE": [0.09, 0.4, 8.6, 9.3, 9.9], "bonds_at_the_saddle": "Si–Cl 2.73 Å", "log10_prefactor": 12.8}, {"step": "SiHCl* → SiCl* + H*", "times": "2", "rev-vdW-DF2": [-0.46, 0.03, 13.0, 13.0, 13.0], "r²SCAN+rVV10": [-0.69, 0.0, 13.0, 13.1, 13.1], "optB88-vdW": [-0.3, 0.14, 11.8, 12.0, 12.2], "RPBE": [-0.51, 0.0, 13.0, 13.1, 13.1], "bonds_at_the_saddle": "Si–H 2.16 Å", "log10_prefactor": 13.3}, {"step": "SiCl* → Cl* + Si*", "times": "2", "rev-vdW-DF2": [0.95, 2.8, 4.5, 5.8], "r²SCAN+rVV10": [0.47, 1.23, -0.3, 2.0, 3.6], "optB88-vdW": [0.31, 0.86, 3.8, 5.4, 6.5], "RPBE": [0.6, 1.21, 0.0, 2.2, 3.8], "bonds_at_the_saddle": "Si–Cl 2.77 Å", "log10_prefactor": 12.9}, {"step": "CH* → C* + H*", "rev-vdW-DF2": [0.91, 1.78, -4.4, -1.2, 0.9], "r²SCAN+rVV10": [0.86, 1.88, -5.4, -2.1, 0.2], "optB88-vdW": [0.91, 1.8, -4.6, -1.4, 0.8], "RPBE": [0.96, 1.86, -5.2, -1.9, 0.4], "bonds_at_the_saddle": "C–H 1.75 Å", "log10_prefactor": 14.4}, {"step": "Cl* + H* → HCl*", "times": "4", "rev-vdW-DF2": [1.09, 1.17, 1.6, 3.7, 5.1], "r²SCAN+rVV10": [1.31, 1.41, -1.0, 1.5, 3.3], "optB88-vdW": [1.06, 1.15, 1.7, 3.8, 5.2], "RPBE": [0.92, 1.01, 3.2, 5.0, 6.3], "bonds_at_the_saddle": "Cl–H 1.47 Å", "log10_prefactor": 13.9}, {"step": "HCl* → HCl(g)", "times": "4", "rev-vdW-DF2": [0.28, 0.28, 11.7, 12.0, 12.2], "r²SCAN+rVV10": [0.34, 0.34, 10.9, 11.4, 11.7], "optB88-vdW": [0.31, 0.31, 11.3, 11.7, 12.0], "RPBE": [-0.08, 0.0, 13.0, 13.1, 13.1], "log10_prefactor": 14.4}, {"step": "2 C* → C2*", "times": "1/2", "rev-vdW-DF2": [-0.64, 0.95, 3.5, 5.2, 6.4], "r²SCAN+rVV10": [-0.49, 1.35, -0.8, 1.7, 3.5], "optB88-vdW": [-0.66, 0.89, 4.1, 5.7, 6.9], "RPBE": [-0.55, 1.14, 1.5, 3.6, 5.0], "bonds_at_the_saddle": "C–C 2.17 Å", "log10_prefactor": 13.6}, {"step": "C2* + H* → CHC*", "times": "3/2", "rev-vdW-DF2": [0.86, 4.5, 6.0, 7.1], "r²SCAN+rVV10": [-0.31, 1.09, 2.0, 4.0, 5.4], "optB88-vdW": [-0.41, 0.9, 4.0, 5.7, 6.8], "RPBE": [-0.49, 0.81, 5.0, 6.4, 7.5], "bonds_at_the_saddle": "C–H 1.61 Å", "log10_prefactor": 13.6}, {"step": "CHC* + H* → C2H2*", "times": "3/2", "rev-vdW-DF2": [-1.01, 0.82, 4.9, 6.4, 7.4], "r²SCAN+rVV10": [-0.97, 0.94, 3.6, 5.3, 6.4], "optB88-vdW": [-1.03, 0.9, 4.0, 5.6, 6.7], "RPBE": [-1.07, 0.85, 4.6, 6.1, 7.1], "bonds_at_the_saddle": "C–H 1.60 Å", "log10_prefactor": 13.6}, {"step": "C2H2* → C2H2(g)", "times": "5/2", "rev-vdW-DF2": [2.65, 2.65, -10.1, -5.3, -2.0], "r²SCAN+rVV10": [3.03, 3.03, -14.1, -8.6, -4.8], "optB88-vdW": [2.56, 2.56, -9.1, -4.5, -1.3], "RPBE": [2.01, 2.01, -3.2, 0.3, 2.8], "log10_prefactor": 18.0}]}]}, "competing_reactions": {"fastest_steps_of_each_reactant_and_ligand": {"CoCp(CO)2*": [{"step": "CoCp(CO)2* → CoCp(CO)* + CO*, with no saddle by assumption", "values": "as above"}, {"step": "CoCp(CO)2* → Co(CO)2* + (Cp)*", "rev-vdW-DF2": [-0.62, 0.33, 10.1, 10.8, 11.2], "r²SCAN+rVV10": [-0.67, 0.3, 10.5, 11.1, 11.4], "optB88-vdW": [-0.61, 0.29, 10.6, 11.2, 11.5], "RPBE": [-0.66, 0.21, 11.5, 11.9, 12.2], "bonds_at_the_saddle": "Co–C 2.85 Å", "log10_prefactor": 13.7}, {"step": "CoCp(CO)2* → CoCp(CO)* + CO*", "rev-vdW-DF2": [-1.24, 0.38, 9.1, 9.8, 10.3], "r²SCAN+rVV10": [-1.34, 0.5, 7.8, 8.7, 9.3], "optB88-vdW": [-1.21, 0.33, 9.6, 10.2, 10.6], "RPBE": [-1.46, 0.45, 8.3, 9.2, 9.7], "bonds_at_the_saddle": "Co–C 2.19 Å", "log10_prefactor": 13.1}, {"step": "CoCp(CO)2* → CoCp(CO)2(g)", "rev-vdW-DF2": [1.81, 1.81, -0.7, 2.6, 4.8], "r²SCAN+rVV10": [2.11, 2.11, -3.9, -0.1, 2.6], "optB88-vdW": [1.82, 1.82, -0.8, 2.5, 4.8], "RPBE": [0.28, 0.28, 13.0, 13.1, 13.1], "log10_prefactor": 18.4}], "SiH2Cl2*": [{"step": "SiH2Cl2* → SiHCl2* + H*", "rev-vdW-DF2": [-0.88, 0.0, 13.0, 12.9, 12.8], "r²SCAN+rVV10": [-1.17, 0.0, 13.0, 13.1, 13.1], "optB88-vdW": [-0.73, 0.0, 12.6, 12.6, 12.5], "RPBE": [-0.7, 0.01, 12.3, 12.2, 12.2], "bonds_at_the_saddle": "Si–H 1.56 Å", "log10_prefactor": 12.9}, {"step": "SiH2Cl2* → SiH2Cl2(g)", "rev-vdW-DF2": [12.0, 12.6, 13.0], "r²SCAN+rVV10": [0.48, 0.48, 11.5, 12.2, 12.6], "optB88-vdW": [0.5, 0.5, 11.2, 11.9, 12.4], "RPBE": [-0.17, 0.0, 13.0, 13.1, 13.1], "log10_prefactor": 16.4}, {"step": "SiH2Cl2* → SiH2Cl* + Cl*", "rev-vdW-DF2": [-0.94, 7.6, 8.4, 8.9], "r²SCAN+rVV10": [-1.22, 0.45, 7.4, 8.2, 8.8], "optB88-vdW": [-0.8, 0.48, 7.1, 7.9, 8.5], "RPBE": [-0.64, 0.73, 4.4, 5.7, 6.7], "bonds_at_the_saddle": "Cl–Si 2.20 Å", "log10_prefactor": 12.1}], "(Cp)*": [{"step": "(Cp)* → CHCHCHCHCH*", "values": "as above"}, {"step": "(Cp)* → cyclo[CCHCHCHCH]* + H*", "rev-vdW-DF2": [0.38, 1.23, 2.4, 4.4, 5.9], "r²SCAN+rVV10": [0.28, 1.17, 3.0, 4.9, 6.3], "optB88-vdW": [0.4, 1.3, 1.6, 3.8, 5.3], "RPBE": [0.31, 1.41, 0.5, 2.8, 4.5], "bonds_at_the_saddle": "C–H 1.82 Å", "log10_prefactor": 15.2}], "CO*": [{"step": "CO* → CO(g)", "values": "as above"}, {"step": "CO* → C* + O*", "rev-vdW-DF2": [-0.12, 2.06, -9.5, -5.8, -3.2], "r²SCAN+rVV10": [-0.36, 2.14, -10.3, -6.5, -3.8], "optB88-vdW": [-0.15, 2.07, -9.5, -5.8, -3.2], "RPBE": [0.16, 2.39, -13.0, -8.6, -5.6], "bonds_at_the_saddle": "C–O 1.78 Å", "log10_prefactor": 12.4}]}, "the_precursor_alone": {"about": "One dose and purge of the precursor on the clean face at 400 °C, in rev-vdW-DF2's simulation.", "gases_given_off_less_taken_up_per_nm2": {"CO(g)": 14, "CoCp(CO)2(g)": -7.3, "H2(g)": 2.7, "C2H2(g)": 1.0, "CH2CHCCH(g)": 0.022}, "left_on_each_nm2": {"Co*": 5.0, "CHCHCCHCH*": 3.2, "cyclo[CH(Si)CHCHCHCH]*": 2.8, "CHCC*": 1.0, "CHCHCHCCH*": 0.14, "Co(cyclo[CCHCHCHCH])*": 0.11}, "one_of_its_routes": "CoSi2(s) + CoCp(CO)2(g) → CoSi(s) + Co* + cyclo[CH(Si)CHCHCHCH]* + 2 CO(g)", "steps": [{"step": "CoCp(CO)2(g) → CoCp(CO)2*", "values": "as above"}, {"step": "CoCp(CO)2* → CoCp(CO)* + CO*, with no saddle by assumption", "values": "as above"}, {"step": "CoCp(CO)* → Co(Cp)* + CO*", "values": "as above"}, {"step": "Co(Cp)* → Co* + (Cp)*", "values": "as above"}, {"step": "CO* → CO(g)", "times": "2", "values": "as above"}, {"step": "CoSi2(s) → CoSi(s) + Si*", "reaction_energy_eV": {"rev-vdW-DF2": 0.18, "r²SCAN+rVV10": 0.16, "optB88-vdW": 0.19, "RPBE": 0.08}}, {"step": "(Cp)* + Si* → cyclo[CH(Si)CHCHCHCH]*", "values": "as above"}]}, "by_thermodynamics": {"about": "Each reactant's most favourable overall reaction by itself or with the film, whatever its rate, among the calculated solids and this network's gases, by rev-vdW-DF2's free energy at 300 °C.", "CoCp(CO)2": {"reaction": "9 CoSi2(s) + CoCp(CO)2(g) → 10 CoSi(s) + SiO2(s) + 7 SiC(s) + 5/2 H2(g)", "electronic energy, and free energy at 200, 300 and 400 °C with each gas at 1 bar, in eV": {"rev-vdW-DF2": [-9.93, -10.2, -10.16, -10.11], "r²SCAN+rVV10": [-10.56, -10.84, -10.8, -10.74], "optB88-vdW": [-10.26, -10.53, -10.5, -10.44], "RPBE": [-6.83, -7.1, -7.07, -7.01]}, "agreement": "The functionals agree on the sign at 300 °C, where they differ by up to 3.73 eV, or 39% of its mean size."}, "SiH2Cl2": {"reaction": "SiH2Cl2(g) → 1/2 Si(s) + 1/2 SiCl4(g) + H2(g)", "electronic energy, and free energy at 200, 300 and 400 °C with each gas at 1 bar, in eV": {"rev-vdW-DF2": [-0.11, -0.29, -0.31, -0.35], "r²SCAN+rVV10": [-0.09, -0.27, -0.3, -0.33], "optB88-vdW": [-0.08, -0.26, -0.29, -0.32], "RPBE": [0.05, -0.13, -0.16, -0.19]}, "agreement": "The functionals agree on the sign at 300 °C, where they differ by up to 0.15 eV, or 57% of its mean size."}}, "decomposition_in_the_gas": {"method": "Single points in Gaussian bases in our DFT code, on PBE0-D3(BJ) structures, for the single steps that a search with the learned potential OrbMol-v2 found likeliest. Saddles have transition-state theory's rates, and bonds that break without one a ceiling, from rejoining at every collision. The rates are for 10 Pa of the vapour in 100 Pa of N2, and are forward ones alone, so less is lost where the products rejoin. Surfaces, chains and routes of several steps aren't counted, and can be far faster. Against 5 measured rates of silanes' and aluminium alkyls' eliminations at high pressure, the rates were off by a mean factor of 18.1 in ωB97M-V, 19.8 in PBE0-D3(BJ) and 86.0 in r²SCAN-D4. As free-energy barriers, in ωB97M-V, 8 differences between them of over 0.2 eV (0.68 on average) were 29% off, and 100% had the right sign. So ωB97M-V missed our pass mark (tenfold, with differences under 50% off and 85% right in sign). No transition metal's rate was checked, nor the slowing at low pressure. These rates aren't in the simulation.", "CoCp(CO)2": {"fastest_at_400_°C": "CoCp(CO)2 → CoCp(CO) + CO", "doubts": ["Some of these results are doubtful; see the notes after them."], "log10 of a ceiling on the calculated channels' forward rate per second at 200, 300 and 400 °C": {"ωB97M-V": [4.1, 5.4, 6.0], "PBE0-D3(BJ)": [2.8, 4.5, 5.5], "r²SCAN-D4": [-2.6, 1.0, 3.4], "ωB97M(2)": [-14.5, -8.8, -4.8], "CCSD(T)": [-1.1, 2.2, 4.2]}, "notes_on_the_results": {"doubts": ["The fastest channel, CoCp(CO)2 → CoCp(CO) + CO, needs a change of spin, so its real rate may be lower by many powers of ten.", "ωB97M-V's energy of CoCp(CO)2 → CoCp(CO) + CO is 66 kJ/mol below CCSD(T)'s 187 (both electronic), so the main value is unsure.", "The energy of CoCp(CO)2 → CoCp(CO) + CO by ωB97M(2) lies 108 kJ/mol outside the other functionals' 121 to 201 (all electronic). Either side may be wrong."]}}, "SiH2Cl2": {"fastest_at_400_°C": "SiH2Cl2 → SiHCl + HCl", "log10 of the calculated channels' forward rate per second at 200, 300 and 400 °C": {"ωB97M-V": [-18.9, -13.3, -9.4], "PBE0-D3(BJ)": [-17.4, -12.1, -8.4], "r²SCAN-D4": [-18.2, -12.7, -8.9], "ωB97M(2)": [-19.7, -14.0, -10.0], "CCSD(T)": [-19.3, -13.6, -9.7]}}}}, "simulated_growth": {"about": "Simulated every 25 °C. Growth is the metal's atoms a nm² in the last cycle, and counts from 0.15. It's unlimited, as in chemical vapour deposition, if it's over 30 or if a dose of the precursor by itself still deposits over a quarter as much after 200 to 1,900 s of it, on the shared steps, which lack any traps or routes that this cycle's add. That deposit may then still be changing, by tenfold or more. What one reactant deposits otherwise is named at about that share, and etching is a net loss of the metal. Such rates assume an endless supply of gas. Self-limited growth needn't be saturated, since the cycle may clear the residues that stop a reactant by itself. A window is where growth is self-limited, the metal's share of the deposit is within 9 at.% of the film's, the precursor doesn't go on depositing with its residues, and no foreign solid is named. One is named only if it's favoured at the end of every dose (in unlimited growth, of the precursor's), among the elements and the incomplete set of compounds, nearly all binary, that were calculated. The face also has to hold over one atom a nm² of each of its foreign elements, even if only in whole ligands, so a solid may be favoured within a window too. Of several, the one that gains most for each of its atoms is named, though another may be more stable. Where the cycles swing, and no solid passes that test in all of them, one that passes it in over half of them is named. All four functionals put every checked deposition from a halide, a carbonyl or RuO4 too far uphill, by about half of its enthalpy's mean size, so a lack of growth, or etching, may be false even where they agree.", "doubt": "As the precursor lands, a ligand already lets go of much of its hold on the metal, so its binding includes that, and its first barriers aren't those of the whole molecule. Whether a search finds such a form is partly chance, and can make similar precursors' binding differ by over 2 eV. The precursor's carbon has no sink in the model's main runs, so any that stays shuts the face, and limits the growth by assumption. A lack of deposition by the precursor alone, or a window's upper end, is therefore no sign that it's stable. In the other limit, if its carbon can also become graphite with no barrier, which may be too easy, the precursor alone first goes on depositing at 450 °C in rev-vdW-DF2. Only bare C atoms and chains become graphite, so any other fragments can jam the face, and delay that by over 100 K. At 350 to 400 °C in rev-vdW-DF2; 400 and 625 °C in optB88-vdW the cycles don't settle, but swing, and their mean is given. Such swings need the model's uniform layer, and may not be real. Near or below the simulated amounts of SiCl*, DFT's layers rebuild the face or react, so their saturation is unsure, and a real face may go on reacting.", "rev-vdW-DF2": {"outcomes": {"50 °C": "no growth of CoSi2", "75 to 450 °C": "no growth of CoSi2, with solid C favoured", "475 to 650 °C": "self-limited growth, with solid C favoured"}, "°C": [100, 150, 200, 250, 300, 350, 400], "Co in a cycle": [0.011, 0.0083, 0, 0, 0.0059, 0.025, 0.13], "Si in a cycle": [0.021, 0.017, 0, 0, 0.012, 0.05, 0.26], "Co from the precursor alone, with no sink for its carbon": [0, 0, 0, 0, 0, 0.0056, 0], "Co from the precursor alone, if its residues can form solids, and its carbon graphite, with no barrier": [0, 0, 0, 0, 0, 0.0054, 0.019], "still_changing_in_the_last_cycle": "100 to 225 and 300 to 325 °C", "earlier_cycles_that_did_grow_where_the_last_doesn't,_if_ten_or_more": {"75 °C": 10}, "where_the_layer_swings_from_cycle_to_cycle_so_that_the_last_ones'_mean_is_given": "350 to 525 °C", "C left in broken ligands by its first dose": [33, 37, 37, 37, 37, 36, 34], "at_400_°C_where_the_cycles_give_no_growth": {"left_on_each_nm2": {"Si*": 5.1, "CHCC*": 4.8, "SiCl*": 3.8, "Co*": 2.9}}}, "r²SCAN+rVV10": {"outcomes": {"50 to 100 °C": "no growth of CoSi2", "125 to 500 °C": "no growth of CoSi2, with solid C favoured", "525 to 650 °C": "self-limited growth, with solid C favoured"}, "°C": [100, 150, 200, 250, 300, 350, 400], "Co in a cycle": [0, 0.018, 0, 0, 0, 0, 0.0098], "Si in a cycle": [0, 0.036, 0, 0, 0, 0.0056, 0.02], "Co from the precursor alone, with no sink for its carbon": [0, 0, 0, 0, 0, 0, 0], "Co from the precursor alone, if its residues can form solids, and its carbon graphite, with no barrier": [0, 0, 0, 0, 0, 0, 0], "still_changing_in_the_last_cycle": "150, 400 and 450 to 475 °C", "where_the_layer_swings_from_cycle_to_cycle_so_that_the_last_ones'_mean_is_given": "425 °C", "C left in broken ligands by its first dose": [37, 38, 39, 40, 40, 40, 40], "at_400_°C_where_the_cycles_give_no_growth": {"left_on_each_nm2": {"Si*": 5.8, "SiCl*": 4.5, "CHCHCCHCH*": 2.9, "CHCC*": 2.2}, "most_limiting_step": "SiH2Cl2* → SiHCl2* + H*, in the dose and purge of SiH2Cl2. Its barrier on the bare face is 0.00 eV. Made ten times faster both ways, it raises the growth a few cycles later from 0.0095 to 0.056, the most of 28 tried that pile up no residue. Over the last 20 of 200 more cycles the mean growth is 0.039 with that haste, and 0.016 without."}}, "optB88-vdW": {"outcomes": {"50 °C": "no growth of CoSi2", "75 to 350 °C": "no growth of CoSi2, with solid C favoured", "375 to 600 °C": "self-limited growth, with solid C favoured", "625 to 650 °C": "self-limited growth"}, "°C": [100, 150, 200, 250, 300, 350, 400], "Co in a cycle": [0, 0, 0, 0, 0.018, 0.1, 0.21], "Si in a cycle": [0, 0, 0, 0, 0.035, 0.2, 0.42], "Co from the precursor alone, with no sink for its carbon": [0, 0, 0, 0, 0, 0, 0.0087], "Co from the precursor alone, if its residues can form solids, and its carbon graphite, with no barrier": [0, 0, 0, 0, 0, 0, 0.013], "still_changing_in_the_last_cycle": "75 and 300 to 325 °C", "earlier_cycles_that_did_grow_where_the_last_doesn't,_if_ten_or_more": {"50 °C": 13, "75 °C": 19}, "where_the_layer_swings_from_cycle_to_cycle_so_that_the_last_ones'_mean_is_given": "400 to 425 and 475 to 625 °C", "C left in broken ligands by its first dose": [32, 38, 38, 38, 38, 38, 35], "at_350_°C_where_the_cycles_give_no_growth": {"left_on_each_nm2": {"Si*": 9.8, "CHCHCCHCH*": 4.1, "Co*": 2.0, "SiCl*": 1.9}, "most_limiting_step": "None was found within a few cycles, but making CHCHCCH* → CHCHCC* + H* ten times faster both ways helps later. Over the last 20 of 200 more cycles the mean growth is 0.17 with that haste, and 0.1 without. No other step was followed so long."}}, "RPBE": {"outcomes": {"50 to 75 °C": "no growth of CoSi2", "100 to 575 °C": "no growth of CoSi2, with solid C favoured", "600 to 650 °C": "self-limited growth, off the film's composition, with solid C favoured"}, "°C": [100, 150, 200, 250, 300, 350, 400], "Co in a cycle": [0, 0, 0, 0, 0.013, 0.017, 0], "Si in a cycle": [0, 0, 0, 0, 0.0053, 0.017, 0], "Co from the precursor alone, with no sink for its carbon": [0, 0, 0.011, 0, 0, 0.0052, 0.0063], "Co from the precursor alone, if its residues can form solids, and its carbon graphite, with no barrier": [0, 0, 0.011, 0, 0, 0, 0.021], "still_changing_in_the_last_cycle": "125 °C", "earlier_cycles_that_did_grow_where_the_last_doesn't,_if_ten_or_more": {"200 °C": 11, "225 °C": 13, "250 °C": 13, "275 °C": 13, "300 °C": 13, "325 °C": 14, "350 °C": 20, "375 °C": 19, "400 °C": 10}, "where_the_layer_swings_from_cycle_to_cycle_so_that_the_last_ones'_mean_is_given": "550 to 575 °C", "C left in broken ligands by its first dose": [15, 18, 13, 10, 9.6, 9.1, 7.7], "at_400_°C_where_the_cycles_give_no_growth": {"left_on_each_nm2": {"CHCC*": 5.3, "Co*": 4.9, "Si*": 2.6, "cyclo[CH(Si)CHCHCHCH]*": 2.4}, "most_limiting_step": "The face is still slowly filling with C, of which the doses remove less than they bring."}}, "rev-vdW-DF2, if every adsorbate crowds every other": {"50 to 75 °C": "no growth of CoSi2", "100 to 450 °C": "no growth of CoSi2, with solid C favoured", "475 to 525 °C": "self-limited growth, with solid C favoured", "550 to 625 °C": "no growth of CoSi2, with solid C favoured", "650 °C": "self-limited growth"}, "rev-vdW-DF2, if a metal atom can join or leave the film with one halogen, as at a kink": {"50 °C": "no growth of CoSi2", "75 to 450 °C": "no growth of CoSi2, with solid C favoured", "475 to 650 °C": "self-limited growth, with solid C favoured"}}, "one_simulated_cycle": {"about": "The mean of the last 27 of the 100 cycles, which swing, of rev-vdW-DF2's simulation at 475 °C, on each nm². Only the largest amounts are given.", "doses": [{"dose": "CoCp(CO)2", "gases_given_off_less_taken_up": {"CO(g)": 0.32, "CoCp(CO)2(g)": -0.16, "SiCl2(g)": 0.048, "C2H2(g)": 0.034, "H2(g)": 0.034}, "left_after_its_purge": {"Si*": 14, "CHCC*": 5.3, "Co*": 2.4, "cyclo[CH(Si)CHCHCHCH]*": 0.18, "SiCl*": 0.1, "C2*": 0.059}, "change_in_solids": {"CoSi2(s)": 0.18}}, {"dose": "SiH2Cl2", "gases_given_off_less_taken_up": {"SiH2Cl2(g)": -6800, "SiCl2(g)": 6800, "H2(g)": 6800, "HCl(g)": 0.64, "C2H2(g)": 0.16, "CH2CHCCH(g)": 0.059, "CH3CCH(g)": 0.059}, "left_after_its_purge": {"Si*": 14, "CHCC*": 5.2, "Co*": 2.4, "SiCl*": 0.2, "C2*": 0.057, "cyclo[CH(Si)CHCHCHCH]*": 0.051}, "change_in_solids": {}}]}, "simulated_window_up_to_400_°C": {"rev-vdW-DF2": "none", "r²SCAN+rVV10": "none", "optB88-vdW": "none", "RPBE": "none", "agreement": "No functional has one.", "rev-vdW-DF2, if every adsorbate crowds every other": "none", "rev-vdW-DF2, if a metal atom can join or leave the film with one halogen, as at a kink": "none", "self-limited growth, without the window's other conditions": {"rev-vdW-DF2": "none", "r²SCAN+rVV10": "none", "optB88-vdW": "375 to 400 °C", "RPBE": "none"}}}